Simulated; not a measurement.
{"formula": "MnFe5", "space_group": "Amm2", "property": "surface energy and work function", "of": {"face": "(0 0 1)", "terminations": ["Mn, with Fe at 1.07 Å beneath it as cut", "Fe, with Fe at 1.07 Å, Fe at 2.36 Å, Fe at 3.42 Å and Fe at 4.72 Å beneath it as cut"]}, "method": {"name": "r²SCAN on a slab", "program": "dft", "known_error": "In our r²SCAN tests on four faces of Fe and Ni, work functions were 0.25 to 1.0 eV too low, and Fe's mean surface energy matched measurement; other magnets' are untested."}, "notes": ["Those differ slightly, which adds to the error of any difference between the runs, and can by itself fail a check.", "The slab was started in the crystal's magnetic order, and no other was tried at the face.", "The surface stress is rough: in our test on one face of a metal, it went from 0.8 to 1.9 N/m with the mesh and the thickness.", "The moments are sizes, for each element's outermost atoms, however deep those lie. Each is within a sphere whose radius is about 0.4 of its atom's shortest bond, so a change in that bond at the face changes the value by that alone.", "The cut breaks 37.8 Mn–Fe (2.55 to 2.73 Å) and 18.9 Fe–Fe (2.73 Å) bonds per nm², for the two new faces together.", "The slab's two sides differ, so its energy and stress are their means, and any pair of numbers is in the order of the terminations.", "The slab is bare and stoichiometric. A learned potential (PET-OMat) chose its cut and starting positions, from which r²SCAN relaxed it, with its middle held. A reconstruction may have been missed, and no other thickness was tried.", "The remaining notes are on the crystal's structure and ground state.", "r²SCAN puts the magnetic metals Cr, Fe and Co too low in energy beside many of their compounds, so one that has been made can seem unstable, most of all where that element is among its competing phases.", "r²SCAN can give a metal moments that are too large, or that the real one lacks, and can choose the wrong order."], "values": {"mean_surface_energy_J_per_m2": 2.11, "work_function_eV": [4.03, 4.27], "mean_tensile_surface_stress_averaged_over_directions_N_per_m": 1.0, "outer_atoms_move_out_from_slab_middle_A": [{"Mn": 0.0}, {"Fe": -0.15}], "moment_within_spheres_of_topmost_atoms_μB": [{"Mn": 3.83, "Fe": 2.89}, {"Mn": 3.53, "Fe": 3.06}], "their_moment_within_spheres_in_the_crystal_μB": [{"Mn": 3.54, "Fe": 2.91}, {"Mn": 3.54, "Fe": 2.94}]}, "structure": {"cell": {"a": 4.294, "b": 2.462, "c": 14.309}, "sites": [["Mn", "2a", 0, 0, 0], ["Fe", "2a", 0, 0, 0.3348], ["Fe", "2a", 0, 0, 0.6704], ["Fe", "2b", 0.5, 0, 0.0959], ["Fe", "2b", 0.5, 0, 0.4254], ["Fe", "2b", 0.5, 0, 0.7607]], "relaxed_in": "r²SCAN", "starting_structure": "a calculated one from the Alexandria database", "slab": {"atoms": 12, "thickness_A": 14.3, "surface_cell": {"a": 2.46, "b": 4.29, "gamma": 90.0}}}, "ground_state": {"method": "r²SCAN", "program": "dft", "energy_above_hull_meV_per_atom": 150, "magnetic_order": "ferromagnetic"}, "notes_on_the_results": {"notes": ["Another cut of this face gives 2.4 J/m², as the mean of its two sides."]}, "run_times": {"this_property": ["The learned potential PET-OMat, first guess at the structure, which DFT may not use (6 atoms): 9 s on 4 vCPUs (Intel Xeon).", "The learned potential PET-OMat, screening and relaxations of candidate slabs, 3 runs (at most 96 atoms): from 28 s (1 face) to 3.6 min (13 faces) on 16 vCPUs (AMD EPYC), summing to 4.8 min.", "r²SCAN relaxation in a fixed cell (18 atoms, 75 k-points, spin-polarised, cell with vacuum, 19 steps): 2.1 h on 4 vCPUs (AMD EPYC).", "r²SCAN single point (18 atoms, 176 k-points, spin-polarised, cell with vacuum): 2.1 min on 16 vCPUs (AMD EPYC).", "r²SCAN single point, 4 runs (spin-polarised): from 2.6 min (6 atoms, 2,860 k-points) to 5.5 min (12 atoms, 286 k-points, cell with vacuum) on 4 vCPUs, summing to 15 min.", "r²SCAN relaxation in a fixed cell (12 atoms, 135 k-points, spin-polarised, cell with vacuum, 5 steps): 2.4 min on 4 vCPUs (Intel Xeon Platinum 8488C).", "r²SCAN relaxation in a fixed cell, 3 runs (spin-polarised, cell with vacuum): from 44 s (12 atoms, 135 k-points, 6 steps) to 6.5 min (24 atoms, 75 k-points, 9 steps) on 16 vCPUs (AMD EPYC), summing to 9.6 min.", "r²SCAN single point, 3 runs (spin-polarised, cell with vacuum): from 49 s (12 atoms, 286 k-points) to 3.3 min (24 atoms, 154 k-points) on 16 vCPUs (AMD EPYC), summing to 7.1 min.", "Together these used 16 vCPU-hours.", "These runs were for 5 cuts of its faces together."]}}